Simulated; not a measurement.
{"formula": "Mg3(PO4)2·8H2O", "space_group": "C2/m", "property": "band gap", "method": {"name": "HSE06, without phonons or spin–orbit coupling, but for the values that name the coupling", "program": "dft"}, "values": {"band_gap_eV": 7.08, "gap_type": "direct", "valence_top_at": "Γ", "conduction_bottom_at": "Γ", "least_direct_gap_eV": 7.08, "band_gap_with_spin_orbit_eV": 7.08}, "structure": {"cell": {"a": 9.964, "b": 13.008, "c": 4.628, "beta": 104.97}, "sites": [["Mg", "2a", 0, 0, 0], ["Mg", "4g", 0, 0.3874, 0], ["H", "8j", 0.0381, 0.2152, 0.2825], ["H", "8j", 0.1261, 0.0824, 0.6376], ["H", "8j", 0.1289, 0.3009, 0.4863], ["H", "8j", 0.1895, 0.1285, 0.9572], ["P", "4i", 0.3143, 0, 0.3849], ["O", "4i", 0.1566, 0, 0.3759], ["O", "4i", 0.3961, 0, 0.7155], ["O", "8j", 0.1005, 0.273, 0.2821], ["O", "8j", 0.0998, 0.115, 0.8089], ["O", "8j", 0.1557, 0.4012, 0.7716]], "relaxed_in": "r²SCAN+rVV10", "starting_structure": "a calculated one from the Materials Project"}, "ground_state": {"method": "r²SCAN+rVV10", "program": "dft", "energy_above_hull_meV_per_atom": 0, "band_gap_eV": 5.82, "magnetic_order": "none"}, "notes_on_the_results": {"notes": ["Spin–orbit coupling doesn't change the gap in r²SCAN on this structure, and so is taken not to change HSE06's."], "on_the_method": {"known_error": "In our tests on 19 crystals other than halides to which it gave over 6 eV, HSE06 missed the measured gap, mostly an edge of absorption, by 0.65 eV on average, and was usually too narrow."}}, "run_times": {"this_property": ["HSE06 single point with band energies (37 atoms, 24 k-points, bands at 4 k-points): 30 s on 16 vCPUs (AMD EPYC).", "r²SCAN single point (37 atoms, 36 k-points): 16 s on 4 vCPUs (AMD EPYC).", "r²SCAN single point (37 atoms, 144 k-points): 7 s on 16 vCPUs (AMD EPYC).", "r²SCAN single point with band energies (37 atoms, 36 k-points, bands at 91 k-points): 12 s on 16 vCPUs (AMD EPYC).", "r²SCAN single point with band energies (37 atoms, 36 k-points, bands at 5 k-points): 14 s on 4 vCPUs (AMD EPYC).", "r²SCAN+SOC single point with band energies (37 atoms, 36 k-points, with a search for the band edges over many further k-points): 18 s on 16 vCPUs (AMD EPYC).", "Together these used 20 vCPU-minutes.", "Of these, the runs added for a study of the band edges with spin–orbit coupling (methods run: r²SCAN, r²SCAN+SOC) used 12 vCPU-minutes.", "A calculation may also rest on runs that weren't added for it."]}}